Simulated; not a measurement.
{"material": "amorphous Sb₅₅Ge₁₀Te₂₆Se₉", "family": "selector and phase-change alloys", "design": {"base": "Sb", "second": "Se", "second_percent": 9, "third": "Te", "third_percent": 26, "fourth": "Ge", "fourth_percent": 10}, "nominal_atomic_percent": {"Ge": 10.0, "Sb": 55.0, "Se": 9.0, "Te": 26.0}, "method": "One cell of this glass, which learned potentials quenched from the melt and DFT then relaxed. One cell's values scatter about the glass's. The melts were cooled under a load, which was chosen to bring six trial glasses near their measured densities. So fast a quench leaves more disorder than a real glass has, and the composition may really crystallise or unmix. VASP then calculated the cells in r²SCAN+rVV10 at one k-point, without spin. A cell counts as relaxed if no force is over 0.15 eV/Å. A learned potential proposes how the ions follow a strain or a field, and directions in which it slides are pinned. That can leave one cell's modulus a fifth too high. The moduli are Voigt's averages, an upper bound. Neighbours are counted within 0.4 Å of the sum of their covalent radii but not across four-membered rings, and their means are over the atoms. The mean bond length averages each kind of bond's median. The formation energy is from the elements' crystals and molecules, whose runs had their own cutoff and k-meshes, with no correction. The electrons' responses are plain r²SCAN's. The spectrum is of independent electrons on a finer mesh, with the empty bands raised by HSE06's shift. Tauc's line is fitted where α is 100,000 to 400,000 per cm. The index is at 1550 nm, from that spectrum alone. The index leaves out the defects' absorption, below the Tauc gap or under 0.25 eV in r²SCAN. A nearly gapless cell's index can be a fifth from the others'.", "check_against_measurements": {"summary": "Against measurements on chalcogenide films and glasses, this method's mean error, and its root-mean-square error in a change, were: density 3% low and 4% (32 cases, and 1 with no value); Young's modulus 14% low and 20% (32 cases); index 7% high and 11% (18 cases); dielectric constant κ 4% high and 24% (8 cases, and 2 with no value); Tauc gap 22% low and 29% (27 cases). Over amorphous materials of all sorts, they were 1% high and 2% for 50 bond lengths, and 1% high and 13% for 53 coordination numbers. Between like materials the Tauc gap did no better than predicting no change. There were too few cases to judge dielectric constant κ. No formation energy or thermal conductivity was compared.", "properties": {"density": {"bar": "met", "least_change_taken_as_resolved": "10%"}, "Young's modulus": {"bar": "missed, with an error in a change of 20%, against a bar of 13% and 44% for predicting no change", "least_change_taken_as_resolved": "22%"}, "refractive index": {"bar": "missed, with an error in a change of 11%, against a bar of 3.5% and 22% for predicting no change", "least_change_taken_as_resolved": "13%"}, "mean bond length": {"bar": "missed, with an error in a change of 2.7% among films, against a bar of 2% and 22% for predicting no change", "least_change_taken_as_resolved": "4%"}, "mean coordination number": {"bar": "missed, with an error in a change of 13% (15% among films), against a bar of 10% and 69% for predicting no change", "least_change_taken_as_resolved": "17%"}}, "failed": {"Tauc gap, between like materials": "an error in a change of 29%, against a bar of 9% and 24% for predicting no change"}}, "atoms_in_the_cell": {"Ge": 10, "Sb": 56, "Se": 9, "Te": 26}, "density_g_per_cm3": 5.856, "youngs_modulus_gpa": 25.738, "mean_coordination": 2.891, "mean_bond_length_angstrom": 2.826, "formation_energy_ev_per_atom": 0.053, "bulk_modulus_gpa": 20.576, "shear_modulus_gpa": 9.964, "failures": [], "structure_from_the_learned_potential": {"cubic_cell_side_angstrom": 14.757, "positions_angstrom": {"Ge": [[12.558, 5.157, 4.611], [10.817, 12.158, 9.943], [4.361, 10.345, 13.96], [8.367, 9.867, 2.49], [8.162, 6.167, 0.974], [1.373, 4.719, 9.915], [5.499, 10.791, 5.344], [14.024, 12.583, 8.213], [3.852, 6.907, 8.431], [7.387, 8.303, 7.318]], "Sb": [[2.226, 0.925, 1.805], [8.966, 7.357, 3.238], [12.888, 0.512, 5.184], [1.072, 0.806, 12.043], [14.058, 7.589, 8.39], [11.56, 11.679, 5.625], [13.174, 0.693, 10.818], [9.229, 11.747, 13.92], [1.405, 14.69, 4.959], [12.175, 13.394, 3.106], [12.494, 5.315, 1.384], [9.719, 1.782, 1.382], [10.134, 1.683, 5.546], [6.829, 10.583, 0.379], [14.094, 2.949, 4.235], [10.113, 6.547, 12.261], [11.596, 13.647, 7.793], [5.846, 13.218, 1.491], [1.668, 2.663, 5.921], [10.349, 6.25, 7.977], [4.716, 8.797, 3.624], [13.194, 8.986, 3.145], [1.316, 14.184, 7.826], [5.888, 4.925, 1.506], [5.933, 1.089, 3.318], [5.023, 13.375, 8.892], [7.728, 1.205, 8.302], [5.571, 7.25, 12.617], [2.067, 13.007, 11.059], [0.291, 3.058, 1.509], [11.368, 7.917, 1.178], [7.986, 8.064, 13.896], [1.748, 5.53, 2.008], [14.699, 6.452, 14.683], [9.743, 9.849, 7.282], [9.389, 1.374, 11.88], [14.376, 11.42, 10.644], [6.549, 6.958, 5.011], [2.292, 2.17, 9.735], [1.657, 8.162, 12.285], [0.075, 6.817, 4.138], [14.159, 6.185, 11.054], [7.026, 4.33, 8.908], [6.464, 4.016, 4.209], [0.813, 9.76, 1.759], [0.377, 14.009, 0.406], [12.096, 2.485, 12.885], [4.15, 13.407, 5.129], [6.447, 2.244, 0.632], [6.478, 0.459, 10.791], [10.097, 4.663, 14.484], [0.383, 3.974, 13.283], [3.813, 1.654, 14.112], [0.232, 12.477, 2.84], [7.773, 13.017, 7.975], [2.413, 12.268, 13.888]], "Se": [[10.94, 7.927, 6.054], [8.566, 4.773, 6.805], [5.724, 9.954, 7.628], [4.864, 13.66, 13.848], [8.464, 12.34, 10.395], [3.218, 6.063, 10.757], [10.057, 1.88, 9.375], [4.774, 0.515, 7.168], [10.283, 10.995, 1.458]], "Te": [[10.218, 3.864, 3.723], [3.762, 3.198, 3.682], [0.084, 10.308, 13.801], [8.354, 14.397, 14.511], [4.665, 4.477, 7.419], [14.14, 10.804, 6.307], [7.901, 3.68, 12.614], [3.087, 4.463, 14.052], [3.746, 7.923, 0.086], [4.878, 2.739, 11.192], [8.96, 0.003, 3.537], [12.009, 13.103, 12.132], [2.823, 11.698, 7.052], [12.343, 0.743, 0.757], [2.247, 8.666, 4.989], [7.058, 7.101, 9.696], [8.059, 11.279, 4.651], [11.341, 9.561, 9.745], [12.058, 8.403, 13.131], [3.525, 11.886, 2.467], [1.341, 9.321, 9.526], [11.854, 4.492, 10.718], [5.156, 9.813, 11.488], [12.474, 4.577, 7.256], [14.42, 1.946, 8.091], [1.378, 5.836, 7.47]]}}, "structure_relaxed_by_dft": {"cubic_cell_side_angstrom": 14.86, "positions_angstrom": {"Ge": [[12.644, 5.169, 4.739], [10.805, 12.398, 9.921], [4.44, 10.453, 14.056], [8.466, 9.898, 2.445], [8.275, 6.279, 0.731], [1.342, 4.542, 9.765], [5.304, 10.462, 5.208], [14.107, 12.616, 8.283], [3.517, 7.255, 8.649], [7.355, 8.37, 7.635]], "Sb": [[2.248, 1.06, 1.793], [9.141, 7.384, 3.033], [13.182, 0.499, 5.196], [1.026, 0.77, 12.004], [14.186, 7.783, 8.438], [11.645, 11.845, 5.635], [13.239, 0.723, 10.819], [9.613, 11.741, 14.159], [1.576, 0.004, 5.042], [12.438, 13.43, 3.147], [12.383, 5.328, 1.558], [9.705, 1.488, 1.551], [10.448, 1.609, 5.634], [7.057, 10.599, 0.235], [14.265, 3.024, 4.275], [10.417, 6.385, 12.388], [11.736, 13.833, 7.809], [6.017, 13.223, 1.404], [1.718, 2.733, 6.061], [10.487, 6.407, 8.097], [4.761, 8.057, 3.894], [13.236, 9.059, 3.454], [1.409, 14.135, 7.879], [6.024, 5.027, 1.452], [5.925, 1.255, 3.056], [4.983, 13.769, 8.921], [7.813, 1.306, 8.362], [5.416, 7.28, 12.518], [1.999, 13.023, 11.259], [0.252, 3.144, 1.514], [11.491, 8.008, 1.437], [7.956, 8.139, 13.689], [1.74, 5.622, 1.965], [14.598, 6.487, 14.804], [9.627, 9.986, 7.221], [9.433, 1.533, 11.948], [14.448, 11.4, 10.726], [6.53, 6.579, 5.636], [2.397, 2.028, 9.67], [1.373, 8.241, 12.998], [0.062, 6.841, 4.192], [14.361, 6.073, 11.029], [7.031, 4.439, 9.222], [6.87, 3.915, 3.993], [0.758, 9.853, 2.017], [0.432, 14.036, 0.575], [12.15, 2.447, 13.006], [4.254, 13.647, 5.067], [6.35, 2.35, 0.374], [6.461, 0.586, 10.851], [10.24, 4.592, 14.66], [0.237, 4.088, 13.263], [3.706, 1.729, 14.144], [0.401, 12.583, 3.062], [7.717, 13.243, 8.039], [2.503, 12.422, 14.136]], "Se": [[10.88, 8.036, 6.063], [8.744, 4.753, 7.149], [5.656, 9.981, 7.661], [4.929, 13.82, 13.972], [8.475, 12.602, 10.454], [3.054, 6.013, 10.78], [10.191, 1.723, 9.484], [4.963, 0.691, 7.042], [10.46, 11.167, 1.715]], "Te": [[10.288, 3.748, 3.744], [3.992, 3.278, 3.862], [0.018, 10.512, 14.173], [8.495, 14.298, 14.558], [4.803, 5.086, 7.324], [14.09, 10.716, 6.455], [8.145, 4.028, 12.206], [2.942, 4.497, 14.064], [3.479, 8.153, 0.113], [4.815, 2.882, 11.108], [9.251, 14.617, 3.844], [12.098, 13.248, 12.103], [2.946, 11.872, 6.863], [12.364, 0.886, 0.762], [2.209, 8.654, 5.002], [7.304, 7.191, 10.093], [7.877, 11.161, 4.608], [11.272, 9.824, 9.681], [12.511, 8.207, 12.891], [3.78, 11.854, 2.511], [1.344, 9.519, 9.387], [11.988, 4.524, 10.76], [4.755, 9.829, 11.501], [12.571, 4.64, 7.331], [14.518, 1.983, 8.04], [1.346, 5.976, 7.45]]}}, "run_times": ["melt and quench on a learned NEP in LAMMPS, and an anneal on PET-MAD-S 1.6, 6 runs (99 to 101 atoms): 623 to 1,812 s each on 4 vCPUs (AMD EPYC, Intel Xeon).", "r²SCAN+rVV10 relaxation in VASP, 6 runs (99 to 101 atoms): 607 to 1,502 s each on 16 vCPUs (AMD EPYC, Intel Xeon).", "r²SCAN response to a field in VASP, with no result, 3 runs: 62 to 108 s each on 16 vCPUs (AMD EPYC, Intel Xeon).", "r²SCAN+rVV10 elastic constants in VASP, 6 runs (99 to 101 atoms): 702 to 1,425 s each on 16 vCPUs (AMD EPYC, Intel Xeon).", "HSE06 levels in VASP, 4 runs (99 to 101 atoms): 182 to 249 s each on 16 vCPUs (AMD EPYC, Intel Xeon).", "r²SCAN optical spectrum in VASP, 4 runs (99 to 101 atoms): 414 to 837 s each on 16 vCPUs (AMD EPYC, Intel Xeon).", "r²SCAN response to a field in VASP (99 atoms): 7,025 s on 16 vCPUs (Intel Xeon).", "r²SCAN+rVV10 force constants in VASP (99 atoms): 1,148 s on 16 vCPUs (Intel Xeon)."]}